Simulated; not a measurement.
{"formula": "Be2I3Cl", "space_group": "Cm", "property": "refractive index and optical absorption", "method": {"name": "r²SCAN+rVV10 by independent particles, moved to HSE06's gap, without excitons, local fields, phonons or spin–orbit coupling", "program": "dft", "known_error": "In our tests on 54 crystals with direct gaps over 1.2 eV, it missed the refractive index measured below the gap by 3% on average, while Abbe numbers were about a quarter too high, and absorption near the edge was often only half the measured."}, "notes": ["Local fields would lower the index and the absorption most for light polarised perpendicular to its chains. If p, d or f levels of I form a band edge, spin–orbit coupling mixes them, which can brighten a weak or forbidden transition, though not one that parity forbids.", "The onsets rest on HSE06's gap, which is too narrow in such halides, and leave out excitons, which lower a real edge and so take back part of that error. In our tests on five, that gap lay from 1.5 eV under the measured edge of absorption to 0.3 above it.", "The remaining notes are on the crystal's structure and ground state.", "The gap of a halide in r²SCAN+rVV10 is typically 25 to 35% too narrow, by our tests.", "With spin–orbit coupling a gap in r²SCAN+rVV10 is usually too narrow, so it needn't be nearer the real one than the gap without."], "caution": "Some of these results are doubtful; see the notes after them.", "values": {"refractive_index_at_long_wavelengths": 1.89, "electronic_permittivity": 3.59, "refractive_index_at_589_nm": 1.94, "refractive_index_at_589_nm_by_polarisation": {"at 42° from c": 1.89, "at 16° from a": 1.95, "along b": 1.97}, "birefringence_at_long_wavelengths": 0.078, "birefringence_at_589_nm": 0.085, "abbe_number": 30, "onset_of_direct_absorption_at_1_per_μm_eV": 5.56, "onset_above_band_gap_eV": 0.32, "onset_of_direct_absorption_at_10_per_μm_eV": 5.81, "direct_absorption_at_589_nm_per_μm": 0, "efficiency_of_an_ideal_solar_cell_0.5_μm_thick_by_direct_absorption_percent": 0.0}, "structure": {"cell": {"a": 12.636, "b": 5.789, "c": 5.901, "beta": 116.48}, "sites": [["Be", "4b", 0, 0.2386, 0], ["I", "2a", 0.1211, 0, 0.3602], ["I", "2a", 0.3755, 0, 0.094], ["I", "2a", 0.6159, 0, 0.8798], ["Cl", "2a", 0.9086, 0, 0.7325]], "relaxed_in": "r²SCAN+rVV10", "starting_structure": "a calculated one from the Open Quantum Materials Database"}, "ground_state": {"method": "r²SCAN+rVV10", "program": "dft", "energy_above_hull_meV_per_atom": 29, "magnetic_order": "none"}, "notes_on_the_results": {"notes": ["Every transition is moved up by 0.56 eV, which makes the least direct gap 5.44 eV, as in HSE06. The band gap in HSE06 is 5.23 eV, and without phonons nothing is absorbed between the two.", "The transition across r²SCAN+rVV10's least direct gap, at Γ, is weak: its Kane energy 2|p|²/m is 0.31 eV, as a mean over polarisations. The first transition at that point whose mean Kane energy is 1 eV or more lies 0.60 eV higher.", "The polarisations' onsets lie close together: their spread, from where one reaches 1 per μm to where all do, is 0.06 eV.", "Up to 12 eV, the mean ε₂, smoothed by 0.1 eV, has a peak of 8.2 at 8.3 eV.", "Spin–orbit coupling, which is left out, narrows the least direct gap by 0.25 eV, and may move the onsets by as much."]}, "run_times": {"this_property": ["HSE06 single point with band energies (6 atoms, 32 k-points, bands at 6 k-points): 7 s on 16 vCPUs (AMD EPYC).", "r²SCAN+rVV10 single point with independent-particle optics (6 atoms, 96 k-points, 48-point k-mesh for the optics, 65 bands, k·p interpolation between the k-points): 39 s on 4 vCPUs (Intel Xeon).", "r²SCAN+rVV10 single point with independent-particle optics (6 atoms, 96 k-points, 1 k-point for the optics, 19 empty bands): 46 s on 4 vCPUs (Intel Xeon).", "Together these used 7.5 vCPU-minutes."]}}